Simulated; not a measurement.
{"formula": "GdPt2Ge2", "space_group": "P4/nmm", "property": "altermagnetism and spin splitting", "method": {"name": "r²SCAN", "program": "dft", "known_error": "Its classing of a given order agreed with a second analysis for all 137 antiferromagnets in our tests, so it is as sure as the calculated order and structure."}, "notes": ["The values leave out spin–orbit coupling.", "The remaining notes are on the crystal's structure and ground state.", "r²SCAN can choose the wrong magnetic order in a metal."], "caution": "The crystal's structure or ground state is in some doubt; see the notes after the results.", "structure": {"origin_choice": 2, "cell": {"a": 4.313, "c": 9.997}, "sites": [["Gd", "2c", 0.25, 0.25, 0.2513], ["Pt", "2a", 0.75, 0.25, 0], ["Pt", "2c", 0.25, 0.25, 0.625], ["Ge", "2b", 0.75, 0.25, 0.5], ["Ge", "2c", 0.25, 0.25, 0.8682]], "relaxed_in": "r²SCAN", "starting_structure": "a calculated one from the Open Quantum Materials Database"}, "values": {"is_altermagnet": false, "largest_spin_moment_within_a_sphere_μB": 7.1}, "ground_state": {"method": "r²SCAN", "program": "dft", "energy_above_hull_meV_per_atom": 15, "magnetic_order": "antiferromagnetic"}, "notes_on_the_results": {"notes": ["In the calculated order, spins are opposed in all of the Gd–Gd pairs at 4.31 Å and in half at 5.83 Å. The real crystal's pattern can be another.", "It isn't an altermagnet, since a translation takes one spin's atoms to the other's, which makes the two spins' bands the same at every k-point. None of the orders that were searched is one.", "The remaining notes are on the crystal's structure and ground state.", "The crystal lies 15 meV per atom above another structure of this formula, one built by analogy with a form of LaPt₂Ge₂, in space group P2_1/c.", "In its magnetic order, a distortion strains the crystal by up to 0.2%, which is averaged out in the structure that is given."]}}